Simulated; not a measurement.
{"formula": "Na2Ga2GeS6", "space_group": "Fdd2", "property": "the gap in a hybrid whose share of exact exchange follows the crystal's screening", "method": {"name": "a dielectric-dependent hybrid, starting from the crystal as relaxed in r²SCAN", "program": "dft", "run_in": "DD-r²SCANH with spin–orbit coupling", "in_general": "DD-r²SCANH is r²SCAN with a share 1/ε∞ of exact exchange at every range. Elements beyond Ni bring spin–orbit coupling, except beside some lanthanides. Zero-point motion, narrowing wide gaps by up to 1 eV, is omitted. Allowing for both, over 39 solids (Riemelmoser et al., 2026, Nat. Commun. 17, 8323) its mean error was 0.1 eV for gaps under 4.5 eV and 0.4 above. HSE06 rivals it only below 2 eV. The DFT code gives the permittivity and the levels, and our own scripts find the band edges among them.", "caveats": ["This hybrid has no fitted number, but its authors chose r²SCAN as its base by agreement with measured band gaps, and this crystal may have been among those compared."]}, "notes": ["The DFT code calculated the crystal as relaxed in r²SCAN, with no atom moved, in the dielectric-dependent hybrid DD-r²SCANH, which here is r²SCAN with 23.4% exact exchange at every range."], "structure": {"cell": {"a": 12.588, "b": 22.667, "c": 7.322}, "sites": [["Na", "16b", 0.0834, 0.2049, 0], ["Ga", "16b", 0.1092, 0.1171, 0.538], ["Ge", "8a", 0, 0, 0.2536], ["S", "16b", 0.0502, 0.4251, 0.5806], ["S", "16b", 0.0643, 0.3612, 0.0689], ["S", "16b", 0.1109, 0.2735, 0.6763]], "relaxed_in": "r²SCAN", "starting_structure": "a measured one from the Crystallography Open Database"}, "values": {"band_gap_by_DD-r²SCANH_in_eV": 4.75, "excess_of_the_least_direct_gap_over_the_band_gap_by_DD-r²SCANH_in_eV": 0, "electronic_permittivity_by_r²SCAN": 4.27}, "notes_on_the_results": {"notes": ["That share is the inverse of the electronic permittivity, which by perturbation theory in r²SCAN is 4.27, the mean of the principal values 3.98, 4.36 and 4.48.", "Band gap in DD-r²SCANH, with spin–orbit coupling: 4.75 eV, direct, at Γ. Without the coupling the band gap is the same."]}, "run_times": {"this_calculation": ["r²SCAN DFPT permittivity and Born charges with their ground state (22 atoms, 21 k-points, further k-points of its own for the field's response): 15 s on 16 vCPUs (AMD EPYC).", "r²SCAN-based global hybrid single point with band energies (22 atoms, 15 k-points, bands at 5 k-points): 2.1 min on 16 vCPUs (AMD EPYC).", "r²SCAN+SOC single point with band energies (22 atoms, 15 k-points, with a search for the band edges over many further k-points): 42 s on 16 vCPUs (Intel Xeon).", "r²SCAN-based global hybrid+SOC single point (22 atoms, 15 k-points): 7.2 min on 32 vCPUs (Intel Xeon).", "Together these used 4.7 vCPU-hours."]}}